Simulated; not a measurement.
{"formula": "C16H12ClNO3", "space_group": "P-1", "property": "spin–orbit splittings at the band edges", "method": {"name": "r²SCAN with spin–orbit coupling", "program": "dft", "known_error": "In our tests on 11 semiconductors with no atom heavier than tellurium, r²SCAN's split-off energies were typically 5% under the measured ones (in Carrier and Wei, arXiv:cond-mat/0403409), while its gaps are usually too narrow, and its spin splittings have had only one test against measurement (Sakano et al., arXiv:1205.3005)."}, "notes": ["The bands, and so the gap, were made self-consistent with spin–orbit coupling, with no atom moved.", "The crystal has an inversion, which with time reversal keeps every level twofold, so no band's spins are split.", "Coordinates of k are in the reciprocal axes of the conventional cell.", "The remaining notes are on the crystal's structure and ground state.", "In a crystal of molecules, the gap in r²SCAN+rVV10 was typically 35 to 45% narrower than by G₀W₀ in our tests."], "structure": {"cell": {"a": 6.936, "b": 7.586, "c": 12.878, "alpha": 99.2, "beta": 101.5, "gamma": 96.15}, "sites": [["C", "2i", 0.0162, 0.1083, 0.3248], ["C", "2i", 0.0396, 0.7775, 0.0272], ["C", "2i", 0.0714, 0.9576, 0.3665], ["C", "2i", 0.0705, 0.6855, 0.9311], ["C", "2i", 0.0793, 0.1635, 0.6186], ["C", "2i", 0.0913, 0.411, 0.1449], ["C", "2i", 0.1488, 0.2261, 0.9503], ["C", "2i", 0.1811, 0.8627, 0.6984], ["C", "2i", 0.2396, 0.4012, 0.5689], ["C", "2i", 0.2783, 0.1366, 0.6405], ["C", "2i", 0.2838, 0.414, 0.1264], ["C", "2i", 0.3096, 0.3216, 0.028], ["C", "2i", 0.3302, 0.9848, 0.6791], ["C", "2i", 0.3995, 0.2838, 0.6054], ["C", "2i", 0.4202, 0.6097, 0.3126], ["C", "2i", 0.4592, 0.5092, 0.2098], ["H", "2i", 0.0683, 0.6375, 0.4584], ["H", "2i", 0.0639, 0.4842, 0.2188], ["H", "2i", 0.1313, 0.2052, 0.3116], ["H", "2i", 0.1683, 0.1555, 0.8739], ["H", "2i", 0.2184, 0.6862, 0.9159], ["H", "2i", 0.2264, 0.9417, 0.3907], ["H", "2i", 0.2194, 0.7432, 0.7291], ["H", "2i", 0.3127, 0.7017, 0.2938], ["H", "2i", 0.3488, 0.5113, 0.3522], ["H", "2i", 0.4578, 0.3256, 0.0126], ["H", "2i", 0.4598, 0.6946, 0.5104], ["H", "2i", 0.4828, 0.9578, 0.6916], ["O", "2i", 0.2696, 0.5379, 0.5302], ["O", "2i", 0.3707, 0.4971, 0.8019], ["O", "2i", 0.4622, 0.208, 0.5114], ["N", "2i", 0.0619, 0.3224, 0.5769], ["Cl", "2i", 0.2458, 0.8964, 0.1209]], "relaxed_in": "r²SCAN+rVV10", "starting_structure": "a measured one from the Crystallography Open Database"}, "values": {"r²SCAN_gap_without_the_coupling_eV": 2.63, "r²SCAN_gap_with_the_coupling_eV": 2.63, "valence_top_at": "zone-boundary point k = (0, 0.5, 0)", "conduction_bottom_at": "near k = (0.24, −0.32, 0.25)", "valence_spin_splitting_meV": 0, "valence_spin_splitting_coefficient_α_eV_Å": 0, "conduction_spin_splitting_meV": 0, "conduction_spin_splitting_coefficient_α_eV_Å": 0}, "ground_state": {"method": "r²SCAN+rVV10", "program": "dft", "energy_above_hull_meV_per_atom": 245, "magnetic_order": "none"}, "notes_on_the_results": {"notes": ["Without the coupling, neither edge is a threefold level that lies clear of the other bands, so no split-off energy is given."]}, "run_times": {"this_property": ["r²SCAN single point, 2 runs (66 atoms): 5 s (18 k-points) and 30 s (72 k-points) on 16 vCPUs.", "r²SCAN single point with band energies, 3 runs (66 atoms, 18 k-points): from 10 s (bands at 30 k-points) to 40 s (bands at 96 k-points) on 16 vCPUs, summing to 81 s.", "r²SCAN+SOC single point with band energies (66 atoms, 18 k-points, with a search for the band edges over many further k-points): 49 s on 16 vCPUs (Intel Xeon).", "Together these used 44 vCPU-minutes."]}}